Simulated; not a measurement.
{"formula": "Tl3BiTe", "space_group": "P2_1/m", "property": "electric field gradients and quadrupole couplings", "method": {"name": "r²SCAN+rVV10", "program": "dft", "known_error": "In our tests on 74 crystals, 83 quadrupole couplings of various elements lay typically 10% from the measured ones, and within 25% four times in five, though small ones can be far off."}, "notes": ["The gradients are for atoms at rest. Vzz is the tensor's principal value of largest size. A coupling is the size of eQVzz/h, for the isotope's tabulated quadrupole moment Q (Stone, IAEA, INDC(NDS)-0833, 2021, and for Bi arXiv:2503.19488). A site's number counts its element's sites in the structure's order. The gradients are calculated with harder PAW data than usual, which can change the gradients at elements other than Bi by about a tenth.", "Spin–orbit coupling is left out, which can move the gradients at and beside Tl, Bi and Te. In our tests it moved some heavy elements' by next to nothing, and Bi's in Bi₂Se₃ by over half."], "values": {"sites": {"Tl1": {"Vzz_1e21_V_per_m2": -8.68, "asymmetry": 0.07}, "Tl2": {"Vzz_1e21_V_per_m2": -7.83, "asymmetry": 0.3}, "Tl3": {"Vzz_1e21_V_per_m2": -10.7, "asymmetry": 0.25}, "Bi": {"Vzz_1e21_V_per_m2": -56.4, "asymmetry": 0.24, "Vzz_axis": "at 88° to its shortest bond (to Bi)", "isotope": "209Bi", "quadrupole_coupling_size_MHz": 575, "highest_NQR_line_MHz": 95.4}, "Te": {"Vzz_1e21_V_per_m2": 7.48, "asymmetry": 0.46}}}, "structure": {"cell": {"a": 7.176, "b": 4.598, "c": 10.287, "beta": 93.34}, "sites": [["Tl", "2e", -0.0054, 0.25, 0.1416], ["Tl", "2e", 0.2372, 0.25, 0.5619], ["Tl", "2e", 0.4919, 0.25, 0.2712], ["Bi", "2e", 0.3644, 0.25, 0.9596], ["Te", "2e", 0.8308, 0.25, 0.6686]], "relaxed_in": "r²SCAN+rVV10", "starting_structure": "a calculated one from the Alexandria database"}, "ground_state": {"method": "r²SCAN+rVV10", "program": "dft", "energy_above_hull_meV_per_atom": 33, "magnetic_order": "none"}, "notes_on_the_results": {"notes": ["By Löwdin's projections, Bi's p orbital along the axis of Vzz holds 1.19 electrons, and the two across it 0.95 each on average. These counts move charge from anions to cations, so they compare only between sites with like neighbours, and to about 0.03 electron. In our tests such counts followed large changes of a gradient, but not always those of about 10%.", "At Tl1, Tl2, Tl3 and Te, a coarser mesh of k-points may change the gradient by up to a quarter, or by 0.04 × 10²¹ V/m² where it is small.", "The remaining notes are on the crystal's structure and ground state.", "Spin–orbit coupling takes the ground state's density of states at the Fermi level from 0.06 to 0.11 per eV per atom."]}, "run_times": {"this_property": ["r²SCAN+rVV10 single point with electric field gradients, 2 runs (10 atoms, 800 eV cutoff): 1.7 min (560 k-points) and 1.9 min (1,134 k-points) on 16 vCPUs (Intel Xeon).", "r²SCAN+rVV10 single point (10 atoms, 280 k-points): 28 s on 16 vCPUs (Intel Xeon).", "Together these used 66 vCPU-minutes."]}}